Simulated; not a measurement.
{"formula": "C12H16O3S", "space_group": "P2_1", "property": "effective masses", "method": {"name": "r²SCAN+rVV10 without spin–orbit coupling or phonons, as the bare bands' conductivity masses, averaged over each edge's carriers at 300 K", "program": "The DFT code and BoltzTraP2 26.3.1"}, "notes": ["A carrier's mass is the harmonic mean over directions.", "The distance to the next band is the least at one k-point, among the states within 0.1 eV of the edge.", "A density-of-states mass gives the effective density of states at 300 K, and can lie under the conductivity mass where a band isn't parabolic.", "Values are capped at 50 mₑ. A heavier mass is only rough, and the interpolation's noise can make it far too light.", "Coordinates of k are in the reciprocal axes of the conventional cell.", "The remaining notes are on the crystal's structure and ground state.", "In a crystal of molecules, the gap in r²SCAN+rVV10 was typically 35 to 45% narrower than by G₀W₀ in our tests."], "structure": {"cell": {"a": 7.754, "b": 5.62, "c": 12.993, "beta": 100.46}, "sites": [["C", "2a", 0.0152, 0, 0.4062], ["C", "2a", 0.0785, 0.4233, 0.3091], ["C", "2a", 0.0925, 0.8438, 0.6948], ["C", "2a", 0.1252, 0.633, 0.6462], ["C", "2a", 0.1576, 0.9515, 0.1425], ["C", "2a", 0.1881, 0.0755, 0.4105], ["C", "2a", 0.2176, 0.2889, 0.361], ["C", "2a", 0.2448, 0.9686, 0.8928], ["C", "2a", 0.2795, 0.6811, 0.0422], ["C", "2a", 0.2827, 0.7131, 0.9268], ["C", "2a", 0.3395, 0.9318, 0.4665], ["C", "2a", 0.3473, 0.9041, 0.1902], ["H", "2a", -0.01, 0.8343, 0.4438], ["H", "2a", 0.1033, 0.5877, 0.2706], ["H", "2a", 0.0683, 0.9419, 0.1983], ["H", "2a", 0.1114, 0.0249, 0.8977], ["H", "2a", 0.1409, 0.1234, 0.1019], ["H", "2a", 0.1872, 0.5915, 0.8824], ["H", "2a", 0.2595, 0.5743, 0.6503], ["H", "2a", 0.2964, 0.4927, 0.0653], ["H", "2a", 0.3092, 0.7421, 0.4627], ["H", "2a", 0.3507, 0.3477, 0.3607], ["H", "2a", 0.3372, 0.0918, 0.9386], ["H", "2a", 0.3605, 0.7643, 0.2501], ["H", "2a", 0.3717, 0.9792, 0.5495], ["H", "2a", 0.4118, 0.6581, 0.9132], ["H", "2a", 0.4217, 0.0619, 0.2199], ["H", "2a", 0.457, 0.9618, 0.4329], ["O", "2a", 0.1177, 0.7605, 0.0689], ["O", "2a", 0.414, 0.8198, 0.1012], ["O", "2a", 0.4367, 0.9008, 0.7431], ["S", "2a", 0.2717, 0.0233, 0.759]], "relaxed_in": "r²SCAN+rVV10", "starting_structure": "a measured one from the Crystallography Open Database"}, "values": {"electron_mass_mₑ": 5.3, "electron_masses_by_direction_mₑ": {"along b": 1.8, "across that direction": "over 50"}, "electron_density_of_states_mass_mₑ": 13, "effective_density_of_conduction_states_at_300_K_per_cm3": 1.1e+21, "conduction_bottom_at": "near k = (0.03, 0.44, 0.02)", "distance_to_the_next_conduction_band_eV": 0.0, "hole_mass_mₑ": "over 50", "hole_masses_by_direction_mₑ": {"along b": "over 50", "at 4° from the normal to the ab plane": "over 50", "at 4° from a": "over 50"}, "hole_density_of_states_mass_mₑ": 23, "effective_density_of_valence_states_at_300_K_per_cm3": 2.7e+21, "valence_top_at": "zone-boundary point k = (0.5, 0, −0.5)", "distance_to_the_next_valence_band_eV": 0.0}, "ground_state": {"method": "r²SCAN+rVV10", "program": "dft", "energy_above_hull_meV_per_atom": 191, "magnetic_order": "none"}, "notes_on_the_results": {"notes": ["Electrons, whose edge lies at a point near k = (0.03, 0.44, 0.02): 1.81 mₑ along b and over 150 across that direction, with a harmonic mean of 5.34. Their density-of-states mass, with all bands and valleys, is 12.5 mₑ. At the edge's own wavevector, the next band lies 0.03 eV higher. Among the states within 0.1 eV of the edge, that vertical distance falls to zero.", "The valence band comes within 0.02 eV of its top at a point near k = (0.03, 0.44, 0.02) too.", "Holes, whose edge lies at the zone-boundary point k = (0.5, 0, −0.5): 52 mₑ along b, 61 at 4° from the normal to the ab plane and 220 at 4° from a, with a harmonic mean of 75. Their band comes within 0.02 eV of that edge at a point near k = (0.03, 0.44, 0.02), where the gap counts as direct. Their density-of-states mass, with all bands and valleys, is 22.5 mₑ. At the edge's own wavevector, the next band lies 0.07 eV lower. Among the states within 0.1 eV of the edge, that vertical distance falls to zero.", "The remaining notes are on the crystal's structure and ground state.", "Its volume ends 6% smaller than in the measured structure from which it began. The calculation leaves out thermal and zero-point expansion."], "on_the_method": {"known_error": "We have no test on crystals of molecules or on bands as narrow as its electrons' and holes', whose masses depend strongly on the functional, and whose real carriers often hop as small polarons."}}, "run_times": {"this_property": ["r²SCAN+rVV10 single point with band energies, 6 runs (64 atoms, 18 k-points): from 9 s (bands at 2 k-points) to 1.9 min (bands at 251 k-points) on 16 vCPUs (AMD EPYC), summing to 6.9 min.", "BoltzTraP2, band interpolation and Boltzmann transport (64 atoms, 7 bands, 400 irreducible k-points): 4 s on 4 vCPUs (Intel Xeon).", "Together these used 1.8 vCPU-hours."]}}